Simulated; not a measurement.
{"material": "amorphous Si₇₉Ca₂₁ oxynitride with 32% N", "nominal_atomic_percent": {"Ca": 8.26, "N": 19.42, "O": 41.26, "Si": 31.06}, "how_its_cells_were_made": "The learned potential PET-MAD-S 1.6 cooled 6 melts of about 103 atoms (starting temperature 3600 to 4400 K) at 80 to 96 K/ps, with its pressure corrected to DFT's, to 45% of their starting temperature, and then to 300 K in a few ps. VASP, in r²SCAN+rVV10 without spin, then relaxed each glass's atoms and volume at 0 K. Springs kept the hot anions from pairing. So fast a quench leaves more disorder than a real glass has, and the composition may really crystallise or unmix.", "cell": "Number 3 of 6. One cell's values scatter about the glass's.", "atoms_in_the_cell": {"Ca": 8, "N": 20, "O": 42, "Si": 32}, "structure": {"method": "A learned potential's quench, last relaxed in r²SCAN+rVV10 by our DFT code.", "cubic_cell_side_angstrom": 10.873, "positions_angstrom": {"Ca": [[5.41, 10.56, 0.49], [4.35, 4.64, 0.76], [2.96, 4.71, 6.99], [2.21, 6.69, 4.32], [7.94, 5.58, 8.15], [10.13, 10.38, 7.08], [2.16, 2.81, 9.76], [10.41, 6.82, 0.14]], "N": [[2.01, 0.24, 9.52], [8.02, 2.59, 5.4], [4.52, 6.69, 1.9], [1.05, 5.13, 3.04], [6.3, 7.31, 9.21], [7.19, 10.5, 9.84], [4.91, 2.75, 5.57], [6.26, 4.67, 4.79], [1.59, 2.3, 3.34], [5.5, 9.43, 5.45], [6.55, 10.81, 7.11], [9.42, 3.61, 7.65], [9.03, 1.91, 2.77], [4.23, 9.26, 8.27], [6.01, 2.23, 0.72], [10.8, 3.8, 5.18], [5.38, 9.4, 2.59], [3.71, 0.42, 7.07], [3.72, 0.52, 4.33], [8.13, 6.4, 5.9]], "O": [[9.16, 8.4, 4.2], [2.06, 10.65, 2.39], [8.35, 9.01, 6.36], [4.7, 3.6, 2.84], [7.87, 0.01, 4.62], [4.08, 3.56, 8.75], [8.71, 10.63, 1.04], [2.02, 6.84, 6.58], [1.56, 9.47, 7.4], [3.72, 6.6, 8.74], [2.29, 2.38, 5.92], [10.24, 10.5, 3.09], [7.9, 4.03, 1.34], [6.38, 4.18, 9.94], [9.17, 4.75, 3.36], [2.22, 8.23, 1.66], [10.44, 8.02, 6.87], [6.09, 1.81, 8.79], [3.24, 8.82, 4.06], [10.17, 8.16, 1.72], [0.84, 8.66, 3.82], [10.62, 1.53, 5.83], [10.6, 3.53, 1.44], [6.65, 7.07, 3.55], [2.34, 3.57, 1.0], [6.88, 7.76, 1.03], [10.54, 6.5, 4.93], [6.45, 3.95, 7.4], [8.5, 2.63, 10.16], [6.36, 1.68, 3.4], [0.15, 0.85, 0.8], [0.0, 1.91, 9.3], [1.12, 7.41, 9.0], [8.42, 6.01, 10.31], [1.7, 4.84, 8.91], [8.74, 8.38, 10.27], [8.67, 1.1, 8.09], [2.51, 6.3, 0.11], [3.99, 1.33, 1.9], [4.11, 8.4, 10.66], [3.51, 5.01, 4.85], [10.12, 10.32, 9.63]], "Si": [[2.79, 1.08, 3.0], [9.6, 2.97, 6.12], [1.12, 7.86, 7.38], [2.77, 10.33, 8.22], [2.09, 9.17, 2.96], [5.64, 3.34, 8.71], [4.61, 9.79, 4.03], [4.99, 10.12, 7.0], [3.41, 7.44, 0.94], [5.37, 2.2, 2.22], [8.65, 9.98, 10.42], [6.53, 3.34, 5.86], [0.44, 0.48, 10.09], [9.39, 2.43, 8.81], [1.25, 3.7, 2.18], [7.16, 9.95, 5.76], [9.8, 0.6, 1.89], [4.7, 4.09, 4.41], [2.25, 6.25, 9.37], [7.14, 0.59, 8.53], [9.18, 3.56, 2.22], [10.62, 5.13, 4.1], [9.34, 7.58, 5.62], [7.12, 6.08, 4.68], [7.45, 7.32, 10.43], [5.82, 7.76, 2.28], [0.93, 2.45, 4.96], [7.86, 1.52, 4.02], [3.71, 1.49, 5.75], [10.21, 8.86, 3.11], [7.23, 3.2, 0.12], [4.74, 7.87, 9.18]]}}, "density": {"method": "The volume that VASP's r²SCAN+rVV10 gave after the learned potential's quench.", "known_error": "It was 4% from the measured density (root mean square) in 45 oxide glasses and dense films.", "g_per_cm3": 2.81}, "thermal_conductivity": {"method": "Calculated by the harmonic theory of Allen and Feldman, in r²SCAN+rVV10 without spin, by our plane-wave PAW DFT code. That relaxed the cell's atoms again at its volume, to 0.003 eV/Å, and found its force constants by perturbation theory, at 500 eV and Γ. They were interpolated to 4×4×4 wavevectors, with the long-ranged forces of the Born charges. A mode's diffusivity sums its couplings to the others by the heat flux, and we gave that sum's delta function a Gaussian's standard deviation of 1.5 meV, which is four spacings of the lower half of the modes. The modes have Bose–Einstein statistics, and the structure is frozen at every temperature. Anharmonicity, the long free paths of sound waves, any electrons' heat and a film's interfaces are left out.", "known_error": "It usually reads low, and it failed its check on films. For about 55 bulk oxide glasses at room temperature, it gave a median 0.8 of the measured value, and 0.65 to 1.1 for eight in ten. About a quarter of those were measured as diffusivities, which we multiplied by our own heat capacities. For 19 oxide and nitride films the median was 0.8 too, but that range was 0.5 to 1.6, and it predicted the changes between one laboratory's films no better than assuming none. In–Zn and In–Ga–Zn oxides read 0.45 to 0.75, and no oxide of Hf or Zr could be checked. Other temperatures are nearly unchecked, and the cold values can be much lower still, as Si₃N₄'s was at 100 K.", "at_300_k_w_per_m_k": 0.952, "along_x_y_and_z_at_300_k_w_per_m_k": [1.08, 0.802, 0.98], "by_temperature_w_per_m_k": {"100 K": 0.432, "150 K": 0.631, "200 K": 0.772, "250 K": 0.875, "300 K": 0.952, "400 K": 1.06, "500 K": 1.12, "600 K": 1.17}}, "dielectric_response": {"method": "Perturbation theory in r²SCAN+rVV10 by our DFT code, on a shifted 2×2×2 mesh, with the ions' part from the harmonic modes at Γ. One soft mode can dominate that part in a cell.", "known_error": "These weren't themselves checked against measurements. In 356 oxide cells both constants were a median 2% above those of a method in VASP, whose static constant erred by about 25% against measured oxides. That one was 1.6 to 1.8 times too high for five of nine films with much La or Zr, and only 0.4 to 0.6 of the four highest measured constants, those of Nb₂O₅, SrTa₂O₆, LaLuO₃ and a bismuth borate.", "electronic_dielectric_constant": 2.99, "static_dielectric_constant": 7.44, "mean_born_charges_e": {"Ca": 2.45, "N": -2.15, "O": -1.85, "Si": 3.16}}, "run_times": ["r²SCAN+rVV10 relaxation, perturbation theory with a field and Allen–Feldman sums in our DFT code (102 atoms): 440 s on 16 vCPUs (AMD EPYC)."]}